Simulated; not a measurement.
{"formula": "Ba6SbSe2I3", "space_group": "C2/m", "property": "orbital make-up of the electronic states", "method": {"name": "r²SCAN+rVV10, with Löwdin's projections of the states", "program": "our DFT code", "known_error": "In our tests on 61 crystals, our DFT code and VASP agreed within 0.05 eV on a centre and 1 point on a share nine times in ten, but another choice of orbitals often changes a share by 10 to 60% of itself, and typically moves a centre by 0.1 eV, or by 0.3 for an early metal's d and 0.7 for a metal's p."}, "notes": ["Our DFT code projects the states on free atoms' orbitals, made orthogonal by Löwdin's method, and our own script averages over energy, so counts and shares are approximate.", "A shell's centre is the mean energy of the middle 80% of its filled states, over all its element's atoms, and its marks are the means around their 10% and 90% points. Its count includes its share of the bonds, so a formally empty shell has one too.", "Energies are from the Fermi level, and states are counted down to −17 eV. A shell may have gaps between its marks, so its centre is a mean and needn't be a level. Weight in a distant band can pull a mark far out, and the centre too.", "Densities of states are of both spins, and are converged to about 5%, except beside narrow peaks and in dips. Those at the Fermi level are averaged over about 0.1 eV, so beside a steep edge they take in its tail.", "The rest of the states lies in shells that aren't named, such as most elements' outer s, or in no orbital, as between the atoms. Most metals' empty p shells aren't projected on, so their neighbours' counts and shares take in part of that weight.", "The empty d shell of Ba is projected on for the shares, and not for the counts.", "The d shell of Ba is wide enough to take in part of the neighbours' states, so its weight at the Fermi level can be too high.", "These states are calculated without spin–orbit coupling, which would split Ba 5p, I 5p, Sb 5p and Se 4p."], "structure": {"cell": {"a": 8.338, "b": 14.45, "c": 8.53, "beta": 109.02}, "sites": [["Ba", "4i", 0.2685, 0, 0.7812], ["Ba", "8j", 0.2442, 0.1705, 0.2208], ["Sb", "2a", 0, 0, 0], ["Se", "4g", 0, 0.3329, 0], ["I", "2d", 0, 0.5, 0.5], ["I", "4h", 0, 0.1632, 0.5]], "relaxed_in": "r²SCAN+rVV10", "starting_structure": "a calculated one from the Alexandria database"}, "values": {"filled_shells": {"Ba 5p": {"electrons_per_atom": 6.0, "centre_eV": -14.92, "lower_mark_eV": -15.4, "upper_mark_eV": -14.4}, "Sb 5s": {"electrons_per_atom": 1.8, "centre_eV": -8.97, "lower_mark_eV": -9.7, "upper_mark_eV": -8.9}, "Sb 5p": {"electrons_per_atom": 5.0, "centre_eV": -2.15, "lower_mark_eV": -2.8, "upper_mark_eV": -2.1}, "Se 4p": {"electrons_per_atom": 5.4, "centre_eV": -3.85, "lower_mark_eV": -4.2, "upper_mark_eV": -3.7}, "I 5p": {"electrons_per_atom": 5.7, "centre_eV": -5.53, "lower_mark_eV": -5.9, "upper_mark_eV": -5.1}}, "states_at_the_fermi_level_per_eV_per_atom": 0.37, "mean_states_per_eV_per_atom_in_ranges_from_the_fermi_level": {"−1.5 to 0 eV": 0.11, "−0.3 to 0 eV": 0.31, "0 to 0.3 eV": 0.48, "0 to 1.5 eV": 0.7}, "shares_at_the_fermi_level_percent": {"Ba 5d": 90, "I 5p": 2, "Sb 5p": 1, "Se 4p": 1, "the rest": 6}, "states_at_the_fermi_level_per_eV_per_atom_of_its_element": {"Ba 5d": 0.67, "Sb 5s": 0.001, "Sb 5p": 0.055, "Se 4p": 0.027, "I 5p": 0.031}}, "ground_state": {"method": "r²SCAN+rVV10", "program": "our DFT code", "energy_above_hull_meV_per_atom": 0, "magnetic_order": "none"}, "notes_on_the_results": {"notes": ["Within 1.5 eV of the Fermi level the density of states, per eV and atom and averaged over about 0.1 eV, is highest (0.93) at +1.35 eV. Unaveraged, it is under 0.002, as in a gap or a very light band, from about −1.99 to −0.79 eV."]}, "run_times": {"this_property": ["Our DFT code, r²SCAN+rVV10 single point with density of states, 2 runs (12 atoms, 5×5×5 k-mesh, 800-point k-mesh for the density of states): 85 s to 2.0 min each on 16 vCPUs (Intel Xeon).", "Of these, the runs added for the analysis of the shells (methods run: r²SCAN+rVV10) used 23 vCPU-minutes.", "Of these, the runs added for the analysis of the Fermi level (methods run: r²SCAN+rVV10) used 33 vCPU-minutes.", "A calculation may also rest on runs that weren't added for it."]}}